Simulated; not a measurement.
{"formula": "Cu3In2GaSe6", "space_group": "C2", "property": "self-trapping of a carrier as a small polaron", "of": {"carrier": "electron"}, "method": {"name": "r²SCAN supercell at one k-point, searched from several distortions in PBEsol, with the carrier's self-interaction avoided by taking its energy from an orbital of the distorted, neutral cell and its forces from a run with a twentieth of it", "program": "VASP 6.6.1, with our DFT code for the permittivities", "known_error": "In 34 cases in oxides and halides, of which only three were free holes, it agreed with measurement on whether a carrier traps itself."}, "notes": ["Only a few of the crystal's bonds and sites were distorted, so a trap elsewhere isn't ruled out.", "The remaining notes are on the crystal's structure and ground state.", "r²SCAN puts Cu's and Ag's filled d levels too high, so such a compound's gap is typically 0.6 to 1.1 eV too narrow, and can close."], "values": {"trapping_energy_eV": 0.0}, "structure": {"cell": {"a": 8.107, "b": 11.491, "c": 12.828, "beta": 108.41}, "sites": [["Cu", "2a", 0, 0, 0], ["Cu", "2b", 0, 0.2508, 0.5], ["Cu", "4c", 0.1661, 0.502, 0.3288], ["Cu", "4c", 0.1717, 0.7517, 0.8412], ["In", "2a", 0, 0.501, 0], ["In", "2b", 0, 0.7516, 0.5], ["In", "4c", 0.1656, 1.0014, 0.3295], ["Ga", "4c", 0.1659, 0.2509, 0.8318], ["Se", "4c", 0.0745, 0.6287, 0.6802], ["Se", "4c", 0.0765, 0.8686, 0.1552], ["Se", "4c", 0.089, 0.3692, 0.1752], ["Se", "4c", 0.0968, 0.1321, 0.6652], ["Se", "4c", 0.2306, 0.3798, 0.4897], ["Se", "4c", 0.2326, 0.1303, -0.0034]], "relaxed_in": "r²SCAN", "starting_structure": "a calculated one from the Materials Project"}, "ground_state": {"method": "r²SCAN", "program": "our DFT code", "energy_above_hull_meV_per_atom": 4, "magnetic_order": "none"}, "notes_on_the_results": {"notes": ["The supercell has 72 atoms, and its images lie 11.5 Å apart. In that cell, at one mean-value k-point, away from Γ, VASP relaxed four starting distortions with PBEsol, in which none bound the electron, and then the likeliest of them with r²SCAN. In r²SCAN, at that k-point, the undistorted cell's lowest empty orbital is 56% on Se, 18% on In, 18% on Cu and 7% on Ga, counting only what lies within spheres about the atoms, which would miss much of it if it is s-like.", "No self-trapped electron was found. From the likeliest starting structure it spread too far to count as localised in both functionals, even when the forces that it exerts on the atoms were artificially increased. So the trapping energy is given as 0. A large polaron, wider than the cell, isn't ruled out.", "A starting distortion around a single atom was calculated for In and Cu, and for no other element. A lower state may have been missed, since the starting structures covered two of the three sites of In and two of the four sites of Cu."]}, "run_times": {"this_property": ["Our DFT code, r²SCAN single point (24 atoms, 18 k-points): 31 s on 4 vCPUs (AMD EPYC).", "Our DFT code, r²SCAN DFPT permittivity and Born charges with their ground state (24 atoms, 18 k-points): 20 min on 16 vCPUs (AMD EPYC).", "Our DFT code, r²SCAN DFPT Γ-point phonons with their ground state (24 atoms, 18 k-points): 3.8 min on 16 vCPUs (AMD EPYC).", "pydefect, finite-size charge corrections: 4 s on 4 vCPUs (AMD EPYC)."]}}